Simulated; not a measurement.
{"formula": "C14H16N8O4Pt", "space_group": "P-1", "property": "Bader charges", "method": {"name": "r²SCAN+rVV10, with Bader's analysis of the density", "program": "our DFT code", "known_error": "In our tests on over 100 crystals, our DFT code's and VASP's mean charges of an element differed by 0.01 e in the median, and by about 0.3 e at most, in perchlorates, where our DFT code's match a calculation with all the electrons."}, "notes": ["Sites are numbered by element in the order of the structure's list, and are given only where an element's atoms differ by 0.05 e or more.", "A Bader charge is not an oxidation state: in a salt it's usually smaller, and in an alloy it also counts how the atoms share the space.", "Our own script averages the atoms' charges, and gives any maximum of the density on a bond between two like atoms of a non-metal or metalloid to those atoms.", "The values leave out spin–orbit coupling.", "The remaining notes are on the crystal's structure and ground state.", "r²SCAN makes azides too stable beside N₂. So an azide can seem stable though the real one would release energy by giving off N₂.", "In a crystal of molecules, the gap in r²SCAN+rVV10 was typically 35 to 45% narrower than by G₀W₀ in our tests."], "values": {"mean_charges_e": {"Pt": 1.5, "C": 0.38, "O": -1.18, "N": -0.44, "H": 0.09}, "charges_of_unlike_sites_e": {"C1": 0.52, "C2": 0.02, "C3": -0.02, "C4": 1.66, "C5": 0.49, "C6": 0.01, "C7": -0.06, "O1": -1.1, "O2": -1.26, "N1": -1.26, "N2": -0.01, "N3": -0.22, "N4": -0.28, "H1": 0.12, "H2": 0.12, "H3": 0.09, "H4": 0.06, "H5": 0.12, "H6": 0.08, "H7": 0.11, "H8": 0.05}, "mean_basin_volumes_Å3": {"Pt": 12.6, "C": 9.9, "O": 15.9, "N": 13.8, "H": 6.0}}, "structure": {"cell": {"a": 6.967, "b": 7.983, "c": 8.517, "alpha": 91.41, "beta": 112.32, "gamma": 101.31}, "sites": [["Pt", "1a", 0, 0, 0], ["C", "2i", 0.0172, 0.7001, 0.1918], ["C", "2i", 0.0507, 0.4337, 0.7281], ["C", "2i", 0.2587, 0.4664, 0.7397], ["C", "2i", 0.3183, 0.2161, 0.3102], ["C", "2i", 0.3179, 0.2356, 0.912], ["C", "2i", 0.3948, 0.367, 0.8348], ["C", "2i", 0.475, 0.2191, 0.4907], ["O", "2i", 0.2419, 0.0587, 0.232], ["O", "2i", 0.2709, 0.346, 0.2477], ["N", "2i", 0.1144, 0.2025, 0.896], ["N", "2i", 0.1349, 0.8426, 0.6447], ["N", "2i", 0.1549, 0.8543, 0.7849], ["N", "2i", 0.1852, 0.8616, 0.9348], ["H", "2i", 0.0597, 0.4893, 0.3399], ["H", "2i", 0.1772, 0.7327, 0.1964], ["H", "2i", 0.3159, 0.5694, 0.6772], ["H", "2i", 0.3956, 0.1422, 0.5621], ["H", "2i", 0.4166, 0.1537, 0.9869], ["H", "2i", 0.3953, 0.8387, 0.5085], ["H", "2i", 0.4401, 0.6074, 0.149], ["H", "2i", 0.4633, 0.6488, 0.4492]], "relaxed_in": "r²SCAN+rVV10", "starting_structure": "a measured one from the Crystallography Open Database"}, "ground_state": {"method": "r²SCAN+rVV10", "program": "our DFT code", "energy_above_hull_meV_per_atom": 305, "magnetic_order": "none"}, "run_times": {"this_property": ["Our DFT code, r²SCAN+rVV10 single point with Bader charges (43 atoms, 96 k-points): 29 s on 16 vCPUs (AMD EPYC)."]}}